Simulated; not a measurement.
{"series": "direct exchange between the top two layers, as the top layers change (dopant: Al; crystal: Si; face: (001)-2×1; cover: none)", "what_changes": "the top layers", "about": "These values are gathered from the members' own records, and the series may have further members that aren't given here. A pair of members is compared in the methods that have both. The methods disagree on it if two put it in opposite orders, each by more than any stated margin, and it's otherwise too close to tell if one is within that margin. Signs are counted likewise. A percentage is null where the mean size is within the margin. Agreement between methods doesn't show that they're right.", "quantities": [{"quantity": "the barrier from the lowest earlier minimum on the surface to the saddle, in eV", "methods_and_checks": ["Plane-wave PAW DFT on slabs in the DFT code, with no zero-point terms. A learned potential proposed the structures, r²SCAN+rVV10 converged them, and any other method is a single point on those. This sort of step hasn't been checked against measurements. Where 17 of our saddles' energies from the gas were set against experiments, mostly for small molecules on silicon and metals, r²SCAN+rVV10 was off by 0.38 eV on average (70% of their mean size), and too low in 16. On the same structures the error was 0.30 eV (55%) in rev-vdW-DF2, 0.28 eV (51%) in RPBE. RPBE has no dispersion term, so can put a state that dispersion binds, as it does a large adsorbed molecule, far too high. The methods' agreement is therefore also counted without it."], "members": [{"member": "the crystal's own", "note": "Its own record lists a doubt.", "r²SCAN+rVV10": 1.52, "HSE06-D3(BJ)": 1.65, "rev-vdW-DF2": 1.27, "RPBE": 1.24}, {"member": "with its top layer of Ge", "r²SCAN+rVV10": 1.2, "HSE06-D3(BJ)": 1.27, "rev-vdW-DF2": 0.92, "RPBE": 0.93}], "agreement": {"margin": 0.03, "all methods but RPBE": {"on_each_member's_sign": {"agree": 2, "disagree": 0}, "on_each_pair's_order": {"agree": 1, "disagree": 0}}, "all methods": {"on_each_member's_sign": {"agree": 2, "disagree": 0}, "on_each_pair's_order": {"agree": 1, "disagree": 0}}, "HSE06-D3(BJ) against r²SCAN+rVV10": {"on_each_member's_sign": {"agree": 2, "disagree": 0}, "on_each_pair's_order": {"agree": 1, "disagree": 0}, "mean_difference": 0.1, "mean_absolute_difference_as_percent_of_the_mean_size": 7.4, "mean_absolute_difference_in_changes_between_members_as_percent_of_their_mean_size": 18.7}, "rev-vdW-DF2 against r²SCAN+rVV10": {"on_each_member's_sign": {"agree": 2, "disagree": 0}, "on_each_pair's_order": {"agree": 1, "disagree": 0}, "mean_difference": -0.265, "mean_absolute_difference_as_percent_of_the_mean_size": 19.5, "mean_absolute_difference_in_changes_between_members_as_percent_of_their_mean_size": 9.4}, "RPBE against r²SCAN+rVV10": {"on_each_member's_sign": {"agree": 2, "disagree": 0}, "on_each_pair's_order": {"agree": 1, "disagree": 0}, "mean_difference": -0.275, "mean_absolute_difference_as_percent_of_the_mean_size": 20.2, "mean_absolute_difference_in_changes_between_members_as_percent_of_their_mean_size": 3.1}}}, {"quantity": "the largest rise on the whole way from the reactants to the products, any desorption included, in eV", "methods_and_checks": ["Plane-wave PAW DFT on slabs in the DFT code, with no zero-point terms. A learned potential proposed the structures, r²SCAN+rVV10 converged them, and any other method is a single point on those. This sort of step hasn't been checked against measurements. Where 17 of our saddles' energies from the gas were set against experiments, mostly for small molecules on silicon and metals, r²SCAN+rVV10 was off by 0.38 eV on average (70% of their mean size), and too low in 16. On the same structures the error was 0.30 eV (55%) in rev-vdW-DF2, 0.28 eV (51%) in RPBE. RPBE has no dispersion term, so can put a state that dispersion binds, as it does a large adsorbed molecule, far too high. The methods' agreement is therefore also counted without it."], "members": [{"member": "the crystal's own", "note": "Its own record lists a doubt.", "r²SCAN+rVV10": 1.52, "HSE06-D3(BJ)": 1.65, "rev-vdW-DF2": 1.27, "RPBE": 1.24}, {"member": "with its top layer of Ge", "r²SCAN+rVV10": 1.2, "HSE06-D3(BJ)": 1.27, "rev-vdW-DF2": 0.92, "RPBE": 0.93}], "agreement": {"margin": 0.03, "all methods but RPBE": {"on_each_member's_sign": {"agree": 2, "disagree": 0}, "on_each_pair's_order": {"agree": 1, "disagree": 0}}, "all methods": {"on_each_member's_sign": {"agree": 2, "disagree": 0}, "on_each_pair's_order": {"agree": 1, "disagree": 0}}, "HSE06-D3(BJ) against r²SCAN+rVV10": {"on_each_member's_sign": {"agree": 2, "disagree": 0}, "on_each_pair's_order": {"agree": 1, "disagree": 0}, "mean_difference": 0.1, "mean_absolute_difference_as_percent_of_the_mean_size": 7.4, "mean_absolute_difference_in_changes_between_members_as_percent_of_their_mean_size": 18.7}, "rev-vdW-DF2 against r²SCAN+rVV10": {"on_each_member's_sign": {"agree": 2, "disagree": 0}, "on_each_pair's_order": {"agree": 1, "disagree": 0}, "mean_difference": -0.265, "mean_absolute_difference_as_percent_of_the_mean_size": 19.5, "mean_absolute_difference_in_changes_between_members_as_percent_of_their_mean_size": 9.4}, "RPBE against r²SCAN+rVV10": {"on_each_member's_sign": {"agree": 2, "disagree": 0}, "on_each_pair's_order": {"agree": 1, "disagree": 0}, "mean_difference": -0.275, "mean_absolute_difference_as_percent_of_the_mean_size": 20.2, "mean_absolute_difference_in_changes_between_members_as_percent_of_their_mean_size": 3.1}}}, {"quantity": "the reaction energy, in eV", "methods_and_checks": ["Plane-wave PAW DFT on slabs in the DFT code, with no zero-point terms. A learned potential proposed the structures, r²SCAN+rVV10 converged them, and any other method is a single point on those. This sort of step hasn't been checked against measurements. Where 17 of our saddles' energies from the gas were set against experiments, mostly for small molecules on silicon and metals, r²SCAN+rVV10 was off by 0.38 eV on average (70% of their mean size), and too low in 16. On the same structures the error was 0.30 eV (55%) in rev-vdW-DF2, 0.28 eV (51%) in RPBE. RPBE has no dispersion term, so can put a state that dispersion binds, as it does a large adsorbed molecule, far too high. The methods' agreement is therefore also counted without it."], "members": [{"member": "the crystal's own", "note": "Its own record lists a doubt.", "r²SCAN+rVV10": -0.58, "HSE06-D3(BJ)": -0.59, "rev-vdW-DF2": -0.51, "RPBE": -0.5}, {"member": "with its top layer of Ge", "note": "In rev-vdW-DF2 and RPBE another of its products lies lower.", "r²SCAN+rVV10": -0.4, "HSE06-D3(BJ)": -0.41, "rev-vdW-DF2": -0.3, "RPBE": -0.26}], "agreement": {"margin": 0.03, "all methods but RPBE": {"on_each_member's_sign": {"agree": 2, "disagree": 0}, "on_each_pair's_order": {"agree": 1, "disagree": 0}}, "all methods": {"on_each_member's_sign": {"agree": 2, "disagree": 0}, "on_each_pair's_order": {"agree": 1, "disagree": 0}}, "HSE06-D3(BJ) against r²SCAN+rVV10": {"on_each_member's_sign": {"agree": 2, "disagree": 0}, "on_each_pair's_order": {"agree": 1, "disagree": 0}, "mean_difference": -0.01, "mean_absolute_difference_as_percent_of_the_mean_size": 2.0, "mean_absolute_difference_in_changes_between_members_as_percent_of_their_mean_size": 0.0}, "rev-vdW-DF2 against r²SCAN+rVV10": {"on_each_member's_sign": {"agree": 2, "disagree": 0}, "on_each_pair's_order": {"agree": 1, "disagree": 0}, "mean_difference": 0.085, "mean_absolute_difference_as_percent_of_the_mean_size": 17.3, "mean_absolute_difference_in_changes_between_members_as_percent_of_their_mean_size": 16.7}, "RPBE against r²SCAN+rVV10": {"on_each_member's_sign": {"agree": 2, "disagree": 0}, "on_each_pair's_order": {"agree": 1, "disagree": 0}, "mean_difference": 0.11, "mean_absolute_difference_as_percent_of_the_mean_size": 22.4, "mean_absolute_difference_in_changes_between_members_as_percent_of_their_mean_size": 33.3}}}]}